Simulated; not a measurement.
{"formula": "NbW2Se4S2", "space_group": "R3m", "property": "band gap", "method": {"name": "HSE06, without phonons or spin–orbit coupling", "program": "dft", "known_error": "In our tests HSE06 left no gap in two magnets that are measured to have one of about 1 eV or more."}, "notes": ["The calculation keeps the crystal's symmetry, so it could miss a gap that needs orbitals or charges to order, or atoms to pair.", "Spin–orbit coupling, which is left out, can open a gap in a partly filled 4d or 5d shell.", "An atomic sphere holds only a third to three quarters of a 4d or 5d ion's spin."], "caution": "The crystal's structure or ground state is in some doubt; see the notes after the results.", "values": {"band_gap_eV": 0.0, "sizes_of_the_largest_moments_within_atomic_spheres_μB": {"Nb": 0.42}}, "structure": {"cell": {"a": 3.316, "c": 57.546}, "sites": [["Nb", "3a", 0, 0, 0], ["W", "3a", 0, 0, 0.2232], ["W", "3a", 0, 0, 0.7766], ["Se", "3a", 0, 0, 0.0811], ["Se", "3a", 0, 0, 0.1387], ["Se", "3a", 0, 0, 0.8611], ["Se", "3a", 0, 0, 0.9187], ["S", "3a", 0, 0, 0.3061], ["S", "3a", 0, 0, 0.3606]], "relaxed_in": "r²SCAN+rVV10", "starting_structure": "a calculated one from the Alexandria database"}, "ground_state": {"method": "r²SCAN+rVV10", "program": "dft", "energy_above_hull_meV_per_atom": 28, "band_gap_eV": 0.0, "band_gap_with_spin_orbit_eV": 0.0, "magnetic_order": "antiferromagnetic", "kind_of_order_is_decided_in_this_method": false}, "notes_on_the_results": {"notes": ["The remaining notes are on the crystal's structure and ground state.", "The crystal's relaxation began in space group P3m1 with 9 atoms in the primitive cell, and didn't keep that symmetry.", "The magnetic order is undecided, since the lowest states are too close to rank with confidence. DFT often gives a metal weak moments that the real one lacks, so this one's may not be real."]}, "run_times": {"this_property": ["HSE06 single point with band energies, 2 runs (18 atoms, 64 k-points, bands at 7 k-points, spin-polarised): 2.7 to 4.2 min each on 32 vCPUs (AMD EPYC).", "PBEsol+U single point (18 atoms, 21 k-points, spin-polarised): 72 s on 4 vCPUs (AMD EPYC).", "PBEsol+U search for the lowest filling of the orbitals (18 atoms, 21 k-points, spin-polarised, light settings): 14 min on 4 vCPUs (AMD EPYC).", "PBEsol+U single point, 3 runs (18 atoms, 21 k-points, spin-polarised): 17 to 27 s each on 4 vCPUs (AMD EPYC), summing to 70 s.", "Together these used 4.7 vCPU-hours."]}}